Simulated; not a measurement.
{"formula": "Sr2SiSe4", "space_group": "Ama2", "property": "lattice thermal conductivity", "of": {"temperature_K": 600}, "method": {"name": "the phonons' Boltzmann equation with three-phonon, four-phonon and isotope scattering, and wave-like tunnelling between branches, on forces from r²SCAN+rVV10", "program": "The DFT code, phono3py 4.13 and FourPhonon 1.3, with our own scripts for the force constants", "known_error": "In our tests near 300 K, some in PBEsol, crystals that were too anharmonic for this method or had imaginary modes came out at 0.3 to 4 times the measured value."}, "notes": ["The crystal is taken as perfectly ordered, and any mixing of its elements on one kind of site, as in a solid solution, would usually lower the conductivity, and greatly if their masses differ widely.", "An element's sites are numbered in the order in which the structure lists them.", "Wavevectors q are in the reciprocal axes of the conventional cell.", "The remaining notes are on the crystal's structure and ground state.", "The gap in r²SCAN+rVV10 is typically 20 to 30% too narrow, by our tests."], "caution": "Some of these results are doubtful; see the notes after them.", "structure": {"cell": {"a": 10.167, "b": 10.503, "c": 7.4}, "sites": [["Sr", "4a", 0, 0, 0], ["Sr", "4b", 0.25, 0.1908, 0.4417], ["Si", "4b", 0.25, 0.2733, 0.9589], ["Se", "4b", 0.25, 0.0815, 0.8123], ["Se", "4b", 0.25, 0.4267, 0.7387], ["Se", "8c", 0.0653, 0.2844, 0.1328]], "relaxed_in": "r²SCAN+rVV10", "starting_structure": "a calculated one, made by putting other elements into a structure from the Materials Project or the Crystallography Open Database and relaxing it with the learned potential PET-OMat"}, "values": {"conductivity_W_per_m_K": null}, "ground_state": {"method": "r²SCAN+rVV10", "program": "dft", "energy_above_hull_meV_per_atom": 10, "magnetic_order": "none"}, "notes_on_the_results": {"notes": ["The conductivity isn't settled, since at 600 K the calculated widths of its phonons are on average 8.1% of their frequencies, and we trust this perturbation theory only up to 8%. Without four-phonon scattering, whose calculated rates are unsure once they are so high, the mean width would be 5.2%. The fitted force constants give no imaginary phonon.", "The solution itself came to 0.44 W/(m K), as a mean over directions. That and the figures below may be far off, and count as no values. In our tests, crystals that were too anharmonic mostly came out at 0.4 to 0.9 times their measured conductivities, but CuI at 4 times. The force constants were fitted to the forces in 100 randomly displaced supercells, with Born charges found by perturbation theory with r²SCAN.", "By direction, the solution came to 0.44 W/(m K) along a, 0.42 along b and 0.45 along c.", "The heat capacity is 1.44 MJ/(m³ K). In displacements as large as classical thermal motion's, the cubic forces are 26% of the harmonic ones. The strongest bonds set that figure, which says little of a loosely held atom. Over all the modes, most of which carry little heat, the phonons' widths are on average 8.1% of their frequencies, and would be 5.2% without four-phonon scattering. Four-phonon collisions make 22% of the scattering of those that carry the heat.", "Half of the heat is carried by phonons below 33 cm⁻¹, and nine tenths below 161, in a spectrum that reaches 435 and whose widest gap runs from 221 to 396. Half is carried by free paths of over 2.8 nm, in modes that hold 0.95% of the heat capacity. Half is carried by phonons that are faster than 1.6 km/s, and half by those that live longer than 1.7 ps. These medians follow whichever modes still carry the heat, so more scattering can raise them.", "By frequency, in steps of 20 cm⁻¹ from zero, the shares of the heat are 25, 28, 11, 9, 7, 4, 3, 3, 4 and 2%, with 5% above 200. By branch, counted from the lowest at each wavevector, the first 6 carry 15, 23, 16, 5, 3 and 3%, and the other 36 together 35%.", "These are the 8 modes with the largest shares of the heat on this mesh of 630 wavevectors, each with its number of equivalent wavevectors, its frequency, speed and lifetime, and their joint share: branch 3 at q = (0, 1/5, 0), ×2, 21 cm⁻¹, 3.3 km/s, 8.4 ps, 3.2%; branch 2 at q = (1/7, 0, 0), ×2, 10 cm⁻¹, 2.1 km/s, 30 ps, 3.1%; branch 3 at q = (1/7, 0, 1/9), ×4, 26 cm⁻¹, 3.6 km/s, 5.2 ps, 2.9%; branch 3 at q = (1/7, 1/5, 0), ×4, 27 cm⁻¹, 3.2 km/s, 4.7 ps, 2.5%; branch 1 at q = (1/7, 0, 0), ×2, 10 cm⁻¹, 2.0 km/s, 25 ps, 2.4%; branch 3 at q = (1/7, 1/5, 1/9), ×8, 33 cm⁻¹, 3.0 km/s, 2.8 ps, 2.2%; branch 2 at q = (1/7, 1/5, 1/9), ×8, 20 cm⁻¹, 2.0 km/s, 6.3 ps, 2.2%; branch 2 at q = (0, 0, 1/9), ×2, 11 cm⁻¹, 2.1 km/s, 19 ps, 2.0%. The modes nearest Γ also stand for the longer waves that the mesh misses, so their shares, and those of the lowest frequencies, depend on the mesh. The four-phonon rates are sampled at random, so the lifetime and share of a mode that is scattered mostly that way can be far off.", "It would be 22% higher without four-phonon scattering, 1% higher with one isotope of each element, and the same by relaxation times. Tunnelling between modes gives 49% of it, or 0.22 W/(m K), which is left out of the shares of the heat above. Our own correction for the longest sound waves, which phono3py's mesh samples poorly, gives 7% of the conductivity. In grains of 100 nm, whose walls scatter every phonon, it is 0.42 W/(m K), or 95% as much. That includes 0.22 W/(m K) of tunnelling, which was calculated again with the walls' scattering added to the modes' widths. Of the heat in those grains, tunnelling aside, half is carried below 42 cm⁻¹ and nine tenths below 166, and the lowest three branches carry 49%. With tunnelling, the conductivity within such a grain is 0.42 W/(m K) along a, 0.40 along b and 0.44 along c. Tunnelling isn't calculated again for the mean values without four-phonon scattering and with one isotope of each element, but is held at 0.22 W/(m K).", "By the fitted force constants, the lowest optical mode at Γ is 41 cm⁻¹, with 65% of its kinetic energy on Sr (34% on Sr2 and 31% on Sr1) and 34% on Se (24% on Se3); and the lowest mode of the waves that double the cell, at q = (0, 1/2, 1/2), is 25 cm⁻¹, with 66% of its kinetic energy on Sr (33% on Sr2 and 33% on Sr1) and 34% on Se (19% on Se3). Under 40 cm⁻¹ the fit can be off by tens of cm⁻¹, and can hide a weak instability. A mode can be low because its atoms are heavy, so these shares needn't show which atom is held most loosely.", "At 600 K its phonons are strongly damped. Heat then also shifts their frequencies, which is left out, and can change the value by a third or more.", "A separate calculation of its harmonic spectrum, by frozen waves, found no imaginary mode at its own wavevectors.", "The remaining notes are on the crystal's structure and ground state.", "The crystal lies 10 meV per atom above another structure of this formula, one from our own calculations in space group P2_1."]}, "run_times": {"this_property": ["Drawing of randomly displaced supercells: 1 s on 4 vCPUs (AMD EPYC).", "r²SCAN+rVV10 single point, 104 runs: from 11 s (42 atoms, 6 k-points) to 53 s (70 atoms, 6 k-points) on 16 vCPUs, summing to 36 min.", "r²SCAN DFPT permittivity and Born charges with their ground state (14 atoms, 48 k-points, further k-points of its own for the field's response): 27 s on 16 vCPUs (AMD EPYC).", "phono3py and FourPhonon, phonon Boltzmann transport with three-phonon scattering and randomly sampled four-phonon processes, after a fit of force constants to given forces (14 atoms, 630 three-phonon q-points): 3.9 min on 16 vCPUs (AMD EPYC).", "Together these used 11 vCPU-hours."]}}